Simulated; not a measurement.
{"formula": "MnNi7", "space_group": "Fm-3m", "property": "optical response and colour of a metal", "method": {"name": "r²SCAN", "program": "dft", "known_error": "In our tests on 21 metals, its reflectance near 633 nm missed the measured one by 4 percentage points in the median, but by 19 to 28 in copper, TiN and AuAl₂, and in an earlier test by 38 in VN."}, "notes": ["The spectrum is that of independent particles, without local fields or spin–orbit coupling. The free electrons' damping isn't calculated, but taken as 0.1 eV. The transitions between bands are smeared by 0.1 eV, and their lifetimes, which would smooth peaks and dips, are left out.", "A reflectance is a flat surface's at normal incidence, and the colour is that of its mirror reflection in daylight. They and ε are means over polarisations. The film is free-standing and has that mean ε, and the sunlight is AM1.5G. The sphere is far smaller than the wavelength, and a value for a range is a mean over photon energy.", "These are the figures of the magnetic order that is given, and can change much with that order. The plasma energy and colour can be far off if the moments are false.", "The lowest plasmon is taken as the first energy at which ε₁ rises through zero with an ε₂ under 2, or under 5 if that zero is sharp. The strongest peak of energy loss can lie far higher. Over 8 eV ε₁ often grazes zero, so the plasmon can be many eV wide, and another zero could have counted. Its energy hasn't been tested against measurement.", "The remaining notes are on the crystal's structure and ground state.", "r²SCAN can give a metal moments that are too large, or that the real one lacks, and can choose the wrong order."], "values": {"unscreened_plasma_energy_of_free_electrons_eV": 6.54, "lowest_plasmon_eV": 11.69, "interband_onset_eV": null, "reflectance_percent": {"450 nm": 59, "550 nm": 62, "633 nm": 63, "650 nm": 65}, "permittivity_at_633_nm": {"ε1": -8.8, "ε2": 19}, "interband_ε2": {"0.5 eV": 42, "0.75 eV": 34, "1 eV": 28, "1.25 eV": 28, "1.5 eV": 24, "2 eV": 18, "3 eV": 14, "5 eV": 4.8}, "plasmonic_quality_−ε1/ε2_at_633_nm": 0.47, "colour_CIELAB": {"L*": 83, "a*": 0, "b*": 2, "C*": 2}, "sunlight_absorbed_by_an_opaque_piece_percent": 31, "daylight_through_a_10_nm_film_percent": 22, "absorption_of_a_small_sphere_in_water_um2_per_um3": {"400 to 700 nm": 15, "700 to 1350 nm": 4.2}, "mean_interband_ε2_from_800_to_2500_nm": 30}, "structure": {"cell": {"a": 7.025}, "sites": [["Mn", "4a", 0, 0, 0], ["Ni", "4b", 0.5, 0.5, 0.5], ["Ni", "24d", 0, 0.25, 0.25]], "relaxed_in": "r²SCAN", "starting_structure": "a calculated one from the Alexandria database"}, "ground_state": {"method": "r²SCAN", "program": "dft", "energy_above_hull_meV_per_atom": 17, "magnetic_order": "ferromagnetic"}, "notes_on_the_results": {"notes": ["The mean ε₁ first rises through zero at 5.07 eV, but with an ε₂ of 5.4 that is too damped to count as a plasmon. The lowest zero that is sharp, or has little loss, is the plasmon at 11.69 eV.", "Up to 8 eV, the mean ε₂ of the transitions between bands has a local peak of 8.2 at 5.4 eV. It is already over 1 at 0.3 eV, the lowest energy that is looked at, so no onset is given. A clear window, in which it stays under 1 just above the plasmon, is looked for only where the plasmon lies under 5 eV.", "Between 0.5 and 5 eV, a small sphere of it in water absorbs with its most prominent peak at 4.87 eV, where its cross-section for each volume is 97 μm² per μm³ and ε is −2.0 + 4.9i. The sphere's plasmon needs ε₁ near −3.5 and a small ε₂."]}, "run_times": {"this_property": ["r²SCAN single point with independent-particle optics (8 atoms, 1,024 k-points, 70 empty bands, spin-polarised): 6.6 min on 4 vCPUs (AMD EPYC)."]}}